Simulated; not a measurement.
{"formula": "LiUSb2S6", "space_group": "P2_1/c", "property": "orbital make-up of the electronic states", "method": {"name": "r²SCAN+rVV10, with Löwdin's projections of the states", "program": "our DFT code", "known_error": "In our tests on 61 crystals, our DFT code and VASP agreed within 0.05 eV on a centre and 1 point on a share nine times in ten, but another choice of orbitals often changes a share by 10 to 60% of itself, and typically moves a centre by 0.1 eV, or by 0.3 for an early metal's d and 0.7 for a metal's p."}, "notes": ["Our DFT code projects the states on free atoms' orbitals, made orthogonal by Löwdin's method, and our own script averages over energy, so counts and shares are approximate.", "A shell's centre is the mean energy of the middle 80% of its filled states, over all its element's atoms, and its marks are the means around their 10% and 90% points. Its count includes its share of the bonds, so a formally empty shell has one too.", "Energies are from the valence-band top, and states are counted down to −12 eV, or −17 for U 6d, Sb 5s, Sb 5p and S 3p. A shell may have gaps between its marks, so its centre is a mean and needn't be a level. Weight in a distant band can pull a mark far out, and the centre too.", "In reality the 5f states of U are much changed by spin–orbit coupling and by correlation, which are left out, so their figures are only a rough guide.", "The shares of the highest filled and the lowest empty state are means over any states that are degenerate with them. Those within 0.3 eV can differ, since a flatter band nearby can outweigh that state.", "The rest of the states lies in shells that aren't named, such as most elements' outer s, or in no orbital, as between the atoms. Most metals' empty p shells aren't projected on, so their neighbours' counts and shares take in part of that weight.", "The d shell of U is wide enough to take in part of the neighbours' states, so its weight in the filled states can be too high.", "These states are calculated without spin–orbit coupling, which would split Sb 5p.", "The remaining notes are on the crystal's structure and ground state.", "A partly filled 5f shell has several states in r²SCAN, and a calculation can end in one that is up to 0.1 eV per atom above the lowest, with another gap and another ranking of the magnetic orders.", "The ground state's moments on uranium are the spins alone, without the orbital moments that spin–orbit coupling brings. The real moments on uranium, and their order, may be quite different, or they may vanish.", "r²SCAN puts the filled 5f levels of uranium too high and the empty ones too low, so the real gap may be much wider than r²SCAN's.", "With spin–orbit coupling a gap in r²SCAN+rVV10 is usually too narrow, so it needn't be nearer the real one than the gap without.", "r²SCAN+rVV10 can choose the wrong magnetic order, or give one to a crystal that really has none."], "caution": "The crystal's structure or ground state is in some doubt; see the notes after the results.", "structure": {"cell": {"a": 6.76, "b": 7.349, "c": 11.861, "beta": 125.28}, "sites": [["Li", "2a", 0, 0, 0], ["U", "2d", 0.5, 0, 0.5], ["Sb", "4e", 0.1977, 0.1226, 0.6845], ["S", "4e", 0.1261, 0.0508, 0.2483], ["S", "4e", 0.2054, 0.6825, 0.042], ["S", "4e", 0.394, 0.211, 0.085]], "relaxed_in": "r²SCAN+rVV10", "starting_structure": "a calculated one from the Alexandria database"}, "values": {"filled_shells": {"U 6d": {"electrons_per_atom": 2.6, "centre_eV": null, "lower_mark_eV": null, "upper_mark_eV": -1.2}, "U 5f": {"electrons_per_atom": 2.8, "centre_eV": -0.81, "lower_mark_eV": -2.5, "upper_mark_eV": -0.1}, "Sb 5s": {"electrons_per_atom": 1.9, "centre_eV": -7.89, "lower_mark_eV": -13.2, "upper_mark_eV": -1.0}, "Sb 5p": {"electrons_per_atom": 2.3, "centre_eV": null, "lower_mark_eV": null, "upper_mark_eV": -1.7}, "S 3p": {"electrons_per_atom": 4.5, "centre_eV": -2.21, "lower_mark_eV": -4.6, "upper_mark_eV": -0.7}}, "shares_within_0.3_eV_of_the_valence_band_top_percent": {"U 5f": 56, "S 3p": 35, "Sb 5s": 4, "Sb 5p": 2, "U 6d": 1, "the rest": 1}, "shares_within_0.3_eV_of_the_conduction_band_bottom_percent": {"U 5f": 71, "S 3p": 17, "Sb 5p": 6, "U 6d": 1, "the rest": 4}, "shares_of_the_highest_filled_state_percent": {"U 5f": 57, "S 3p": 30, "Sb 5s": 8, "Sb 5p": 3, "the rest": 1}, "shares_of_the_lowest_empty_state_percent": {"U 5f": 73, "S 3p": 16, "Sb 5p": 6, "the rest": 5}}, "ground_state": {"method": "r²SCAN+rVV10", "program": "our DFT code", "energy_above_hull_meV_per_atom": 65, "magnetic_order": "antiferromagnetic", "kind_of_order_is_decided_in_this_method": false}, "notes_on_the_results": {"notes": ["Part of U 6d lies far down, among the s bands, which pull its lower mark down to −12.5 eV, and can pull its centre too, which comes out at −4.77 eV, so neither is given as a value.", "Part of Sb 5p lies far down, among the s bands, which pull its lower mark down to −11.8 eV, and can pull its centre too, which comes out at −4.34 eV, so neither is given as a value.", "The remaining notes are on the crystal's structure and ground state.", "The magnetic order is undecided, since the lowest states are too close to rank with confidence.", "The gap depends on the order: in r²SCAN+rVV10 and on the same k-points, another state, with a net moment of 1.0 μB per formula unit, has a gap that is 0.13 eV narrower."]}, "run_times": {"this_property": ["Our DFT code, r²SCAN+rVV10 single point with density of states (20 atoms, 48 k-points, 384-point k-mesh for the density of states, spin-polarised): 3.2 min on 16 vCPUs (AMD EPYC)."]}}